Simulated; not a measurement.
{"formula": "CdAl2Te4", "space_group": "I-4", "property": "point defect", "of": {"defect": "N on Te's site"}, "method": {"name": "HSE06 supercell at one k-point, with the atoms held where r²SCAN+rVV10 left them after a search in PBEsol, and corrected for its size", "program": "VASP 6.6.1, with our DFT code for the band gap and the permittivities, and pydefect 0.10.1 for the correction", "known_error": "Only two deep acceptors' levels were checked, which were 0.06 and 0.13 eV deeper than measured; it binds localised holes less deeply than our study in r²SCAN, by up to 2 eV in the widest gaps."}, "notes": ["Charges from +1 to −1 were calculated, in a supercell of 56 atoms whose images lie 12.4 Å apart. There, at one mean-value k-point, away from Γ, VASP relaxed ten defect structures with PBEsol, and then, with r²SCAN+rVV10, the best at each charge that the defect held. A relaxation stops, often at its first step in the second functional, once it is predicted to gain under 4 meV more in the first or 8 meV in the second, and that gain is counted. One that runs out of steps may have up to 50 meV left. The size correction (after Kumagai and Oba) uses a static permittivity of 9.5 to 9.6 by axis.", "Only the nearest neighbours are listed, so longer bonds may be left out.", "The remaining notes are on the crystal's structure and ground state.", "The gap in r²SCAN+rVV10 is typically 20 to 30% too narrow, by our tests.", "With spin–orbit coupling a gap in r²SCAN+rVV10 is usually too narrow, so it needn't be nearer the real one than the gap without."], "caution": "Some of these results are doubtful; see the notes after them.", "values": {"host_band_gap_eV": 2.57, "stable_charges": [0, -1], "further_charges_may_be_stable": true, "transition_levels": [{"charges": "0/-1", "above_valence_band_eV": 0.32, "below_conduction_band_eV": 2.25}]}, "structure": {"cell": {"a": 6.193, "c": 11.782}, "sites": [["Cd", "2a", 0, 0, 0], ["Al", "2b", 0, 0, 0.5], ["Al", "2c", 0, 0.5, 0.25], ["Te", "8g", 0.2261, 0.2455, 0.6378]], "relaxed_in": "r²SCAN+rVV10", "starting_structure": "a calculated one from the Materials Project"}, "ground_state": {"method": "r²SCAN+rVV10", "program": "our DFT code", "energy_above_hull_meV_per_atom": 0, "magnetic_order": "none"}, "notes_on_the_results": {"notes": ["VASP then ran HSE06 on three of the defect's structures and on the perfect cell, with the atoms held. Those are the states that were stable in r²SCAN or might become so, and the hybrid hasn't tested any other charge. The valence-band top is the perfect cell's highest level, moved by r²SCAN's step from its k-point to the true top, and the gap of 2.6 eV is HSE06's by our DFT code. These values leave out spin–orbit coupling, which narrows the ground state's gap by 0.26 eV.", "As the Fermi level rises through the gap, the defect's charge goes from 0 to −1. (0/−1) lies 0.32 eV above the valence-band top and 2.25 eV below the conduction-band bottom. No positive state was found to be stable in the gap (but no starting structure put a second hole into the first one's distortion).", "Counting from the valence-band top, the study from r²SCAN+rVV10's energies, in the same gap, has (0/−1) at 0.52 eV. That study's energy at a charge of 0 isn't plain r²SCAN's, whose self-interaction tends to spread a carrier. The trapped hole's energy is taken from its orbital, as calculated in the same structure without that carrier.", "At a charge of −1, it has 2 Al at 1.80 Å and 1 Cd at 2.19 Å, where Te had 2 Al at 2.63 Å and 1 Cd at 2.83 Å, and lies 0.8 Å off the site. At a charge of 0, with one unpaired electron and 74% of the atoms' spin on two Te, it has 2 Al at 1.79 Å and 1 Cd at 2.20 Å, where Te had 2 Al at 2.63 Å and 1 Cd at 2.83 Å, and lies 0.8 Å off the site, and 2 Al atoms have moved 0.5 to 0.7 Å towards the defect's site.", "With self-interaction taken out, the study in r²SCAN traps a hole 0.52 eV from the valence-band top, at a charge of 0. Methods can differ by half an eV or more on such a carrier, even on one structure.", "HSE06 often makes so wide a gap too narrow, by a few tenths of an eV or, in the widest, by over 2 eV, so levels may lie further from one edge or both than is given, and one just inside the true gap may be missed."]}, "run_times": {"this_property": ["Our DFT code, r²SCAN single point, 2 runs (7 atoms): 9 s (4×4×4 k-mesh) and 17 s (200 k-points) on 4 vCPUs (AMD EPYC).", "Our DFT code, r²SCAN single point with band energies, 2 runs (7 atoms, 4×4×4 k-mesh): 11 s (bands at 26 k-points) and 18 s (bands at 62 k-points) on 4 vCPUs (AMD EPYC).", "Our DFT code, HSE06 single point with band energies (7 atoms, 4×4×4 k-mesh, bands at 2 k-points): 56 s on 16 vCPUs (AMD EPYC).", "Our DFT code, r²SCAN single point with band energies (7 atoms, 75 k-points, bands at 4 k-points): 9 s on 4 vCPUs (Intel Xeon 6975P-C).", "Our DFT code, r²SCAN DFPT Γ-point phonons, permittivity and Born charges with their ground state (7 atoms, 75 k-points, 7×7×7 k-mesh for the density and further k-points of its own for the field's response): 2.2 min on 4 vCPUs (AMD EPYC 9R45).", "pydefect, finite-size charge corrections, 18 runs: 2 to 5 s each on 4 vCPUs, summing to 49 s.", "Its runs, timed or not, include those on the perfect crystal, and the semilocal search for the defect's structures."]}}